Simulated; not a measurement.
{"formula": "Cu2CdSiTeSe3", "space_group": "Cm", "property": "point defect", "of": {"defect": "Si vacancy"}, "method": {"name": "r²SCAN supercell at one k-point, searched from several starting structures in PBEsol, corrected for its size, and set against HSE06's band edges", "program": "VASP 6.6.1, with our DFT code for the band edges and the permittivity, and pydefect 0.10.1 for the correction", "known_error": "This sort of defect wasn't checked systematically, but donors' levels deeper than 0.1 eV were 0.4 eV from measured ones on average, and anion vacancies' 0.6 eV; formation energies were 0.5 eV off for Schottky and Frenkel pairs, nearly all in halides, and a like calculation of neutral oxygen vacancies was 0.8 eV off."}, "notes": ["Charges from +2 to −4 were calculated, in a supercell of 48 atoms whose images lie 10.7 Å apart. There, at one mean-value k-point, away from Γ, VASP relaxed 43 defect structures with PBEsol, and then, with r²SCAN, the best at each charge that the defect held. A relaxation stops, often at its first step in the second functional, once it is predicted to gain under 4 meV more in the first or 8 meV in the second, and that gain is counted. One that runs out of steps may have up to 50 meV left. The size correction (after Kumagai and Oba) uses a static permittivity of 11.2 to 12.0 by axis.", "At a charge of −2 or above, the vacancy's holes can bond the anions around it in many ways. So further starting structures brought those anions together, or moved one towards the empty site. The most promising new structures, if any, were also relaxed in r²SCAN, and count where it finds them clearly lower. A still lower one isn't ruled out.", "The remaining notes are on the crystal's structure and ground state.", "r²SCAN puts Cu's and Ag's filled d levels too high, so such a compound's gap is typically 0.6 to 1.1 eV too narrow, and can close."], "caution": "Some of these results are doubtful; see the notes after them.", "values": {"host_band_gap_eV": 1.37, "stable_charges": null, "transition_levels": [{"charges": "+2/0", "above_valence_band_eV": null, "below_conduction_band_eV": null}, {"charges": "0/-1", "above_valence_band_eV": null, "below_conduction_band_eV": null}, {"charges": "-1/-2", "above_valence_band_eV": null, "below_conduction_band_eV": null}], "formation_energy_with_fermi_level_at_valence_band_top_eV": {"+2": null, "+1": 2.44, "0": null, "-1": null, "-2": null, "-4": null}, "formation_energy_with_fermi_level_in_mid_gap_eV": null, "growth_for_these_energies": {"favours_the_defect": "most", "chemical_potentials_from_elements_at_0_K_eV": {"Si": -0.33}, "in_equilibrium_with": ["the phases into which the crystal would decompose, in its place", "solid Cu₄Si from our own calculations", "solid Cu₃SiSe₄ from OQMD", "solid SiSe₂ (structure by analogy)"]}, "unpaired_electrons": {"+2": 0, "0": null, "-1": null, "-2": null}}, "structure": {"cell": {"a": 8.287, "b": 8.237, "c": 6.878, "beta": 126.03}, "sites": [["Cu", "4b", 0, 0.2373, 0], ["Cd", "2a", 0.4943, 0, 0.4776], ["Si", "2a", 0.9767, 0, 0.4798], ["Te", "2a", 0.3524, 0, 0.7599], ["Se", "2a", 0.8913, 0, 0.7448], ["Se", "4b", 0.3576, 0.2779, 0.2237]], "relaxed_in": "r²SCAN", "starting_structure": "a calculated one from the Open Quantum Materials Database"}, "ground_state": {"method": "r²SCAN", "program": "our DFT code", "energy_above_hull_meV_per_atom": 21, "magnetic_order": "none"}, "notes_on_the_results": {"notes": ["Aligned by the mean electrostatic potential, HSE06's valence-band top lies 0.56 eV below r²SCAN's, and its conduction-band bottom 0.12 eV above r²SCAN's, whose gap is 0.69 eV with the supercell's settings. These values leave out spin–orbit coupling, which narrows the ground state's gap by 0.06 eV. Unless it is said below, a deep level stays put while those edges move, so its depth changes by that edge's shift.", "It isn't clear whether one of its orbitals shifts with a band edge from r²SCAN to HSE06, which leaves its donor level and its acceptor level unsettled.", "At a charge of −2, with two unpaired electrons, its 3 nearest Se (at first 2.32 Å away) move about 0.05 Å inwards, and its nearest Te (at first 2.52 Å away) moves about 0.2 Å inwards. At a charge of −1, with one unpaired electron and 37% of the atoms' spin on one Te and one Cu, its 3 nearest Se (at first 2.32 Å away) move by under 0.05 Å on average, and its nearest Te (at first 2.52 Å away) moves about 0.2 Å inwards. At a charge of 0, its 3 nearest Se (at first 2.32 Å away) move by under 0.05 Å on average, and its nearest Te (at first 2.52 Å away) moves about 0.25 Å inwards. At a charge of +2, one Te atom nearby moves 2.1 Å, into the empty site, and then has 3 Se at 2.62 to 2.65 Å.", "These energies put the crystal 21 meV per atom above its competing phases of other formulas, which is within the functional's error, so it is taken as level with them, which narrows the chemical potentials' range or fixes them.", "This method gives each carrier all of its band edge's move from r²SCAN to HSE06, or none of it, though a carrier may really take a part. Carriers that several atoms near the defect share are given none, which may leave the calculated state too low at a charge of +2, +1, 0, −1, −2 and −3. So the energy at a charge of +2, 0, −1, −2 or −3 turns on that, and isn't settled. That leaves the list of stable charges, the formation energy in mid-gap and the levels (+2/0), (0/−1) and (−1/−2) unsettled.", "The size correction reaches 3.3 eV, so the energy at a charge of −4 is less sure. Each charge's spin was chosen at a k-point that splits degenerate levels, and in PBEsol unless another came close there, so a higher one may be the true one. At a charge of +2 it has in effect become Te on Si's site beside a vacancy of Te. No barrier to that change was calculated, so a plain vacancy may persist, with other levels. Only the nearest neighbours are listed, so longer bonds may be left out.", "Separate calculations, on this crystal or similar ones, suggest that, at a charge of 0, −1, −2, −3 or −4, the vacancy may have a lower structure than this search found, in which an atom of another element has left its own site for the empty one. So the values that this is estimated to change most aren't given, and others may be off by some tenths of an eV. The other values and notes are for the structures that were found, which may persist behind a barrier that wasn't calculated."]}, "run_times": {"this_property": ["Our DFT code, r²SCAN single point (8 atoms, 60 k-points): 6 s on 4 vCPUs (AMD EPYC 9R45).", "Our DFT code, HSE06 single point with band energies (8 atoms, 75 k-points, bands at 3 k-points): 87 s on 16 vCPUs (Intel Xeon 6975P-C).", "Our DFT code, r²SCAN single point with band energies (8 atoms, 5×5×5 k-mesh, bands at 4 k-points): 13 s on 4 vCPUs (Intel Xeon 6975P-C).", "Our DFT code, r²SCAN DFPT Γ-point phonons, permittivity and Born charges with their ground state (8 atoms, 200 k-points, further k-points of its own for the field's response): 3.0 min on 16 vCPUs (AMD EPYC).", "pydefect, finite-size charge corrections, 38 runs: 2 to 4 s each on 4 vCPUs, summing to 1.7 min.", "Its runs, timed or not, include those on the perfect crystal, and any on an element, but not those behind its hull of competing phases."]}}